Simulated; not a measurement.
{"formula": "KTe3O6F", "space_group": "R-3", "property": "electronic permittivity and Born charges", "method": {"name": "HSE06 perturbation theory, with the ions held, on the structure from r²SCAN", "program": "dft", "known_error": "In our tests of HSE06 on 19 crystals without moments, the electronic permittivity was typically 2% from the measured one, and at worst 35% too low."}, "notes": ["Those differ slightly, which adds to the error of any difference between the runs, and can by itself fail a check.", "The indices and the reflectance, at normal incidence, hold well below the gap and above the vibrations, and the polarisability is by Clausius and Mossotti's relation. A single permittivity is a mean over directions, and the single index and the reflectance follow from the mean electronic permittivity. The principal indices are listed lowest first, and the birefringence is their spread.", "Tensors have x along a and y in the plane of a and b, and a Born tensor is that of the atom at its site's listed position, with a row for each direction of the field. An element's sites are numbered in the structure's order.", "The structure's stability wasn't tested in HSE06.", "The values leave out spin–orbit coupling.", "The remaining notes are on the crystal's structure and ground state.", "The gap in r²SCAN is typically 20 to 30% too narrow, by our tests."], "caution": "Some of these results are doubtful; see the notes after them.", "structure": {"cell": {"a": 9.461, "c": 14.125}, "sites": [["K", "6c", 0, 0, 0.1541], ["Te", "18f", 0.018, 0.2649, 0.6291], ["O", "18f", 0.0343, 0.4749, 0.6213], ["O", "18f", 0.0363, 0.5705, 0.9204], ["F", "6c", 0, 0, 0.3431]], "relaxed_in": "r²SCAN", "starting_structure": "a measured one from the Crystallography Open Database"}, "values": {"electronic_permittivity": 3.67, "refractive_index": 1.92, "principal_refractive_indices": [1.707, 2.011, 2.011], "birefringence": 0.304, "reflectance_below_the_gap": 0.099, "electronic_polarisability_Å3_per_formula_unit": 20.5, "electronic_permittivity_tensor": [[4.05, 0, 0], [0, 4.05, 0], [0, 0, 2.91]], "born_charges_e": [{"site": "K", "mean": 1.28, "tensor": [[1.24, 0.03, 0], [-0.03, 1.24, 0], [0, 0, 1.36]]}, {"site": "Te", "mean": 4.37, "tensor": [[5.65, 0.19, 1.06], [0.25, 5.05, -0.31], [0.35, 0.02, 2.42]]}, {"site": "O1", "mean": -2.28, "tensor": [[-2.63, 1.54, 1.04], [2.04, -3.16, -1.02], [0.45, -0.1, -1.07]]}, {"site": "O2", "mean": -1.9, "tensor": [[-1.12, 0.25, 0.13], [-0.1, -2.99, -0.46], [-0.06, -0.07, -1.6]]}, {"site": "F", "mean": -1.84, "tensor": [[-2.44, 0.29, 0], [-0.29, -2.44, 0], [0, 0, -0.62]]}]}, "ground_state": {"method": "r²SCAN", "program": "dft", "energy_above_hull_meV_per_atom": 0, "magnetic_order": "none"}, "notes_on_the_results": {"notes": ["The field's k-mesh was a little too coarse. So HSE06's response is corrected by two thirds of the change that r²SCAN shows from that mesh to a converged one, since HSE06's electronic permittivity changed by about that share in our tests. Uncorrected, the mean electronic permittivity is 3.63."]}, "run_times": {"this_property": ["HSE06 single point (22 atoms, 9 k-points): 16 s on 16 vCPUs (AMD EPYC).", "HSE06 DFPT permittivity and Born charges with their ground state (22 atoms, 9 k-points): 6.8 min on 16 vCPUs (AMD EPYC).", "r²SCAN DFPT permittivity and Born charges with their ground state (22 atoms, 9 k-points): 40 s on 16 vCPUs (AMD EPYC).", "r²SCAN DFPT permittivity and Born charges with their ground state (22 atoms, 32 k-points, further k-points of its own for the field's response): 15 s on 16 vCPUs (AMD EPYC).", "Together these used 2.1 vCPU-hours."]}}